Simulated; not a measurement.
{"step": "Al(Me-amd)* → Al* + Me-amd*", "abbreviations": {"Me-amd": "N,N'-dimethylacetamidinate, C4H9N2"}, "face": "θ-CuAl₂(001)", "about": "Part of a network of reactions for the thermal atomic layer deposition of CuAl2 on itself. The slab was cut from the crystal at rev-vdW-DF2's lattice (a = 6.044, c = 4.870 Å), and is 7.1 Å thick, with its lowest 55% of atoms held and Al outermost. In rev-vdW-DF2 it had the lowest surface energy of 29 endings of 9 low-index faces that aren't polar, each in its smallest cell, at chemical potentials midway between those of the film's equilibria with its two neighbouring solids. In rev-vdW-DF2's tests of this slab with Cl, CO and an adatom, a finer k-mesh than the energies' moved an energy of adsorption by up to 0.07 eV (5.8%), a wider cell (where the site was the same) by 0.02 eV (1.8%), and more held layers by 0.10 eV (8.0%), where the percentages are of those energies' mean size. The film is taken to be this form of the crystal, though it may grow in another, or be amorphous.", "method": "Plane-wave PAW DFT in our DFT code. rev-vdW-DF2 made the structures and vibrations, from starts that learned potentials proposed, and r²SCAN+rVV10, optB88-vdW and RPBE are single points on those structures. optB88-vdW is close kin to rev-vdW-DF2, so their agreement shows little, and RPBE has no dispersion, so it binds large fragments too weakly. A star marks what is adsorbed. Each fragment is alone in its cell on a clean face, where a film that grows is crowded and rough. Energies are electronic, with no zero-point energy unless they say so. The slab is Al64Cu24, with its lowest 48 atoms held, in a cell of 1.46 nm² by 25 Å, with a dipole correction. Its k-mesh is 3×3 for structures and 3×3 for energies, which are extrapolated from a Gaussian smearing of 0.2 eV. Each energy had a search for lower electronic states. rev-vdW-DF2's also tested for a magnet, and the other methods have spin only where it found one. Wavenumbers are with the slab held still, so by the reduced mass the stretch of a bond to one of its atoms is too low, by up to about half where that atom is much the lighter. Reactants and products are each at their lowest found, and apart, from runs that aren't among those timed here. Atoms count as bonded within 1.22 times the sum of their covalent radii plus 0.1 Å, and hollows of different stacking aren't told apart.", "search": "The learned potential PET-MAD began 32 scans, and refined the lowest, which it also tried at 24 other places. Another learned potential climbed from 32 copies of the lowest tops. DFT tried 2 of the lowest paths, and a lower one may exist. Moves between sites and conformers are taken to be faster than the step. One calculator jumped between all these structures, which is the likely cause of any warning on its trajectory's energy.", "known_errors": ["Against 15 barriers of small molecules on Ru, Rh, Ir and NiAl, derived from measurements (three are those of functionals that match molecular beams, one of them RPBE), the mean absolute error was 0.41 eV (46% of the mean size) in rev-vdW-DF2, 0.50 (55%) in r²SCAN+rVV10, 0.35 (39%) in optB88-vdW and 0.16 (18%) in RPBE. On average rev-vdW-DF2 put the 7 from the gas 0.56 eV (77%) too low, the 5 splittings on the surface 0.29 eV (31%) too low and the 3 recombinations 0.28 eV (22%) too high. In rev-vdW-DF2, 29 differences between them of over 0.2 eV (0.87 on average) were 58% off, and 86% had the right sign. So rev-vdW-DF2 missed our pass mark (0.2 eV and 25%, with differences under 50% off and 85% right in sign). RPBE met it. Trends between faces are barely tested. No measured case had a halogen, a precursor or a large ligand, or was on Mo or a silicide.", "In all 26 whole reactions that were checked against tabulated enthalpies (of metal halides, carbonyls and RuO₄), all four methods put the way from the gaseous precursor to the film too far uphill, by a mean 1.6 to 1.9 eV a molecule (47% to 57% of the mean size). Their spread doesn't show this error, and how it's shared among the steps is unknown.", "A random 162 steps were searched again on PET-MAD alone, about three times as hard and from another seed. In rev-vdW-DF2 its top was over 0.1 eV lower (about 14% of a typical barrier) in 24, and that much higher in 11. Only 10 of the lower ones were converged saddles that lead to the products, and those were at most 0.5 eV lower.", "As a test of the program alone, VASP made r²SCAN+rVV10 single points on the same structures for 1099 steps of smaller fragments without spin. Its barriers differed from our DFT code's by a mean 0.004 eV (0.6% of their mean size), and by at most 0.03."], "outcome": "The top is a saddle that was converged on DFT's forces, with a negative curvature along its mode. DFT relaxations from its two sides gave the structures before and after it. Those could stop at 0.05 eV/Å, so either may be a shelf and no true minimum.", "top_above_the_reactants_eV": {"rev-vdW-DF2": 0.37, "r²SCAN+rVV10": 0.46, "optB88-vdW": 0.41, "RPBE": 0.05, "range": "0.41 eV, 127% of their mean size (0.09 eV without RPBE)"}, "reaction_energy_eV": {"rev-vdW-DF2": -0.28, "r²SCAN+rVV10": -0.28, "optB88-vdW": -0.24, "RPBE": -0.81, "range": "0.57 eV, 142% of their mean size (0.04 eV without RPBE)", "signs": "agree"}, "rates": {"about": "By transition-state theory, at kT/h over the highest in free energy of the top and the two sides, with no tunnelling, diffusion or count of equivalent paths. Where two fragments meet, a constant is per site, and is to be multiplied by both coverages. The adsorbate's atoms vibrate harmonically on a rigid slab, with imaginary modes and those under 50 cm⁻¹ raised to that, which understates the entropy of what is loosely bound.", "°C": [200, 300, 400], "forward": {"rev-vdW-DF2_zero_point_change_to_the_top_eV": 0.03, "rev-vdW-DF2_prefactor_over_the_top_at_300_°C_per_s": "1.0e+14", "log10_rate_constant_per_s": {"rev-vdW-DF2": [9.7, 10.5, 11.0], "r²SCAN+rVV10": [8.8, 9.7, 10.4], "optB88-vdW": [9.3, 10.2, 10.8], "RPBE": [13.0, 13.1, 13.1], "range": [4.2, 3.4, 2.7], "range_without_RPBE": [0.9, 0.8, 0.6]}}, "backward": {"rev-vdW-DF2_zero_point_change_to_the_top_eV": -0.02, "rev-vdW-DF2_prefactor_over_the_top_at_300_°C_per_s": "4.9e+12", "log10_rate_constant_per_s": {"rev-vdW-DF2": [5.9, 7.1, 8.0], "r²SCAN+rVV10": [5.0, 6.4, 7.4], "optB88-vdW": [6.0, 7.2, 8.0], "RPBE": [3.6, 5.0, 6.1], "range": [2.4, 2.2, 1.9], "range_without_RPBE": [1.0, 0.8, 0.6]}}}, "in_rev-vdW-DF2": {"apart": {"Al(Me-amd)*": "Al to 4 Al and 1 Cu; N to 1 Al; C to 1 Al; N to 2 Al", "Al*": "Al to 4 Al and 1 Cu", "Me-amd*": "N to 1 Al (×2)"}, "along_the_path": {"before": {"eV_against_the_top_on_the_structures_mesh": -0.14, "parting_Al1–N12_Å": 2.02, "bonded": "Al to 4 Al and 1 Cu; N to 1 Al (×2)"}, "top": {"eV_against_the_top_on_the_structures_mesh": 0.0, "parting_Al1–N12_Å": 2.7, "bonded": "Al to 2 Al and 1 Cu; N to 1 Al (×2)"}, "after": {"eV_against_the_top_on_the_structures_mesh": -0.13, "parting_Al1–N12_Å": 3.68, "bonded": "Al to 3 Al; N to 1 Al (×2)"}}, "at_the_top": {"bonds_to_the_slab_Å": {"Al1–Al(s)": [2.55, 2.56], "Al1–Cu(s)": [2.84], "N6–Al(s)": [1.97], "N12–Al(s)": [2.0]}, "own_bonds_Å": {"C2–N6": 1.47, "N6–C7": 1.33, "C7–C8": 1.5, "C7–N12": 1.36, "N12–C13": 1.47}, "bader_charge_e": -0.78, "bader_charges_e": {"Al1": 0.22, "C2": 0.32, "N6": -1.37, "C7": 0.99, "C8": 0.01, "N12": -1.38, "C13": 0.3}, "work_function_eV": {"clean": 4.06, "with_it": 3.3}, "d_band_centre_of_the_bonded_atoms_when_clean_eV": -3.8, "largest_move_of_a_slab_atom_Å": 0.48, "wavenumbers_cm-1": "69i 55 74 90 101 107 189 195 203 220 225 234 250 308 352 433 516 535 609 815 955 997 1022 1075 1086 1106 1130 1140 1341 1356 1378 1404 1411 1433 1437 1438 1444 1462 1496 2909 2912 2937 2972 2974 2987 2994 3029 3066", "structure_Å": "Al1 0.00 0.00 1.74; C2 3.24 -2.73 2.99; H3 3.49 -3.78 3.18; H4 4.06 -2.30 2.39; H5 3.20 -2.18 3.94; N6 1.99 -2.58 2.23; C7 0.84 -2.83 2.85; C8 0.85 -3.30 4.28; H9 -0.04 -3.90 4.51; H10 0.87 -2.44 4.97; H11 1.73 -3.92 4.48; N12 -0.34 -2.63 2.21; C13 -1.57 -2.78 3.00; H14 -1.82 -3.84 3.18; H15 -1.52 -2.25 3.95; H16 -2.40 -2.34 2.42; Cu(s) 0.41 -0.93 -0.91; Al(s) 1.78 1.00 0.21; Al(s) -1.91 0.01 0.04; Al(s) 2.29 -2.04 0.35; Al(s) -0.52 -2.97 0.25"}}, "run_times": ["a search for a fragment's poses with the learned potential PET-MAD (104 atoms): 1,133 s on 16 vCPUs (AMD EPYC).", "a search for a step's saddles with the learned potential PET-MAD (104 atoms): 813 s on 16 vCPUs (AMD EPYC).", "rev-vdW-DF2 search for a saddle and its ends in our DFT code, with the learned potential PET-MAD choosing the steps (104 atoms): 842 s on 16 vCPUs (AMD EPYC).", "rev-vdW-DF2 relaxation of a slab in our DFT code (88 atoms): 45 s on 16 vCPUs (AMD EPYC).", "rev-vdW-DF2 single point on a slab in our DFT code, with a search for lower electronic states, 3 runs (88 to 104 atoms): 29 to 268 s each on 16 vCPUs (AMD EPYC).", "r²SCAN+rVV10 single point on a slab in our DFT code, with a search for lower electronic states, 2 runs (88 to 104 atoms): 112 to 171 s each on 16 vCPUs (AMD EPYC).", "optB88-vdW single point on a slab in our DFT code, with a search for lower electronic states, 2 runs (88 to 104 atoms): 32 to 69 s each on 16 vCPUs (AMD EPYC).", "RPBE single point on a slab in our DFT code, with a search for lower electronic states, 2 runs (88 to 104 atoms): 34 to 73 s each on 16 vCPUs (AMD EPYC).", "searches for saddles and their ends with a learned potential, and not DFT (104 atoms): 25 s on one shared H100.", "rev-vdW-DF2 force constants of an adsorbate by finite differences in our DFT code, 3 runs (104 atoms): 959 to 1,627 s each on 16 vCPUs (AMD EPYC)."]}